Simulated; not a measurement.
{"material": "amorphous Zr₅₃Ta₃₁Hf₁₆ oxide", "family": "amorphous high-κ oxides", "design": {"base": "Zr", "second": "Hf", "second_percent": 16, "third": "Ta", "third_percent": 31, "fourth": null, "fourth_percent": 0, "nitrogen": 0}, "nominal_atomic_percent": {"Hf": 5.07, "O": 68.3, "Ta": 9.83, "Zr": 16.8}, "method": "One cell of this glass, which learned potentials quenched from the melt and DFT then relaxed. One cell's values scatter about the glass's. Springs kept the hot anions from pairing. So fast a quench leaves more disorder than a real glass has, and the composition may really crystallise or unmix. VASP then calculated the cells in r²SCAN+rVV10 at one k-point, without spin. A cell counts as relaxed if no force is over 0.15 eV/Å. A learned potential proposes how the ions follow a strain or a field, and directions in which it slides are pinned. That can leave one cell's modulus a fifth too high. The moduli are Voigt's averages, an upper bound. Neighbours are counted within 1.32 times the cation's usual distance to its three nearest anions, and their means are over the cations. The mean bond length averages each kind of bond's median. The formation energy is from the elements' crystals and molecules, whose runs had their own cutoff and k-meshes, with no correction. The electrons' responses are plain r²SCAN's. The spectrum is of independent electrons on a finer mesh, with the empty bands raised by HSE06's shift. Tauc's line is fitted where α is 30,000 to 200,000 per cm, and no gap is given where it ends well below the cells' lowest transitions. The index is at 633 nm, from ε∞ in a finite field, with that spectrum's dispersion.", "check_against_measurements": {"summary": "Against measurements on dense films and bulk glasses of oxides and oxynitrides, this method's mean error, and its root-mean-square error in a change, were: density 1% low and 5% (45 cases); Young's modulus 18% low and 21% (29 cases); index 1% high and 3% (34 cases); dielectric constant κ 3% low and 37% (76 cases); Tauc gap 13% low and 23% (31 cases, and 1 with no value). Over amorphous materials of all sorts, they were 1% high and 2% for 50 bond lengths, and 1% high and 13% for 53 coordination numbers. No formation energy or thermal conductivity was compared.", "properties": {"density": {"bar": "met", "least_change_taken_as_resolved": "12%"}, "Young's modulus": {"bar": "missed, with an error in a change of 21% (23% among films), against a bar of 11% and 64% for predicting no change", "least_change_taken_as_resolved": "26%"}, "refractive index": {"bar": "missed, with an error in a change of 4.1% among films, against a bar of 3.5% and 19% for predicting no change", "least_change_taken_as_resolved": "7%"}, "dielectric constant κ": {"bar": "missed, with an error in a change of 37% (45% among films), against a bar of 15% and 90% for predicting no change", "least_change_taken_as_resolved": "57%"}, "Tauc gap": {"bar": "missed, with an error in a change of 23%, against a bar of 9% and 39% for predicting no change", "least_change_taken_as_resolved": "26%"}, "mean bond length": {"bar": "missed, with an error in a change of 2.7% among films, against a bar of 2% and 22% for predicting no change", "least_change_taken_as_resolved": "4%"}, "mean coordination number": {"bar": "missed, with an error in a change of 13% (15% among films), against a bar of 10% and 69% for predicting no change", "least_change_taken_as_resolved": "17%"}}}, "known_limit": "In the comparison with measurements, five of nine films with much La or Zr had a calculated κ of 1.6 to 1.8 times the measured one, though two of LaLuO₃ had a third too little. So a rise in κ that comes from adding either may not be real.", "atoms_in_the_cell": {"Hf": 5, "O": 69, "Ta": 10, "Zr": 17}, "density_g_per_cm3": 7.137, "youngs_modulus_gpa": 156.607, "mean_coordination": 6.438, "mean_bond_length_angstrom": 2.093, "formation_energy_ev_per_atom": -3.476, "static_dielectric_constant": 20.488, "refractive_index": 2.179, "tauc_gap_ev": 4.824, "bulk_modulus_gpa": 138.688, "shear_modulus_gpa": 59.691, "electronic_dielectric_constant": 4.577, "hse06_gap_between_levels_at_gamma_ev": 4.917, "failures": [], "structure_from_the_learned_potential": {"cubic_cell_side_angstrom": 10.753, "positions_angstrom": {"Hf": [[0.226, 1.432, 2.731], [1.09, 5.255, 2.675], [0.219, 8.394, 1.878], [6.23, 3.871, 6.956], [2.234, 8.358, 5.47]], "O": [[8.053, 10.208, 4.084], [2.216, 6.921, 1.951], [10.617, 5.126, 4.447], [5.152, 8.139, 1.997], [3.57, 7.334, 6.721], [1.981, 9.298, 1.263], [10.218, 6.515, 2.117], [8.797, 0.283, 6.337], [9.379, 8.43, 9.002], [8.342, 6.44, 10.203], [9.885, 2.897, 9.164], [2.45, 6.678, 9.105], [2.205, 1.306, 1.967], [6.785, 2.434, 1.81], [0.929, 7.242, 6.753], [0.5, 8.113, 4.247], [2.832, 2.302, 5.002], [1.66, 4.246, 1.094], [6.481, 5.798, 1.307], [4.657, 2.558, 10.708], [0.701, 1.888, 7.219], [3.01, 0.678, 7.503], [8.216, 5.713, 5.241], [6.65, 10.704, 2.184], [1.394, 9.177, 8.861], [2.87, 4.921, 3.601], [10.453, 2.163, 0.903], [4.823, 4.282, 8.735], [8.408, 4.506, 2.573], [2.14, 1.077, 9.842], [4.859, 1.755, 3.672], [5.199, 0.627, 9.32], [5.808, 7.618, 9.149], [5.939, 8.749, 4.512], [3.573, 7.429, 4.235], [0.847, 9.908, 6.381], [3.143, 10.034, 5.019], [6.853, 9.79, 10.498], [1.962, 4.594, 6.519], [4.065, 6.221, 0.324], [7.769, 2.938, 7.833], [6.622, 7.596, 6.535], [10.072, 0.277, 8.806], [8.956, 2.122, 3.021], [0.143, 5.246, 9.276], [7.119, 5.357, 8.076], [0.146, 1.184, 4.721], [8.216, 1.173, 10.731], [5.724, 6.085, 3.954], [1.046, 3.201, 3.373], [3.736, 9.144, 10.131], [7.31, 3.726, 10.456], [7.089, 3.24, 4.997], [9.678, 3.247, 5.872], [4.862, 2.406, 7.016], [9.508, 4.474, 0.457], [8.057, 7.795, 2.225], [7.391, 9.587, 8.185], [5.11, 9.746, 7.119], [0.76, 7.519, 0.016], [4.544, 4.182, 1.951], [2.409, 3.663, 8.976], [6.205, 0.637, 5.454], [8.992, 8.481, 5.793], [9.424, 6.288, 7.596], [10.64, 10.189, 2.855], [4.463, 0.158, 1.228], [9.671, 9.439, 0.626], [4.893, 5.27, 6.287]], "Ta": [[8.601, 2.826, 1.067], [2.727, 7.552, 0.026], [2.799, 0.078, 0.599], [5.422, 9.452, 8.934], [6.611, 8.911, 2.751], [8.69, 4.166, 4.459], [8.763, 10.045, 9.919], [1.254, 0.049, 8.006], [5.114, 7.033, 5.444], [8.328, 6.079, 1.313]], "Zr": [[1.047, 3.126, 5.542], [3.315, 2.923, 3.03], [7.638, 7.35, 8.299], [6.949, 1.381, 3.703], [9.395, 1.83, 7.422], [7.151, 9.687, 6.055], [0.805, 3.58, 10.188], [10.025, 6.787, 5.651], [3.266, 5.395, 7.691], [10.073, 10.076, 4.872], [0.304, 7.229, 8.736], [4.161, 0.83, 5.652], [6.122, 1.015, 0.413], [5.386, 4.469, 0.079], [4.28, 6.202, 2.544], [8.784, 4.592, 9.084], [3.862, 2.235, 8.798]]}}, "structure_relaxed_by_dft": {"cubic_cell_side_angstrom": 10.761, "positions_angstrom": {"Hf": [[0.225, 1.429, 2.733], [1.083, 5.25, 2.661], [0.219, 8.398, 1.885], [6.236, 3.877, 6.967], [2.235, 8.368, 5.479]], "O": [[8.056, 10.214, 4.088], [2.193, 6.922, 1.957], [10.625, 5.119, 4.437], [5.143, 8.16, 2.004], [3.573, 7.35, 6.729], [1.979, 9.294, 1.257], [10.214, 6.518, 2.112], [8.798, 0.286, 6.338], [9.384, 8.436, 9.004], [8.365, 6.438, 10.202], [9.889, 2.89, 9.182], [2.452, 6.702, 9.112], [2.197, 1.282, 1.974], [6.797, 2.435, 1.803], [0.927, 7.267, 6.767], [0.498, 8.112, 4.257], [2.831, 2.314, 4.995], [1.673, 4.216, 1.095], [6.472, 5.834, 1.306], [4.682, 2.561, 10.72], [0.7, 1.898, 7.229], [3.015, 0.678, 7.512], [8.234, 5.736, 5.225], [6.651, 10.721, 2.192], [1.389, 9.194, 8.883], [2.862, 4.926, 3.586], [10.468, 2.147, 0.899], [4.846, 4.283, 8.748], [8.386, 4.511, 2.566], [2.136, 1.102, 9.855], [4.866, 1.768, 3.666], [5.199, 0.617, 9.334], [5.824, 7.619, 9.161], [5.957, 8.738, 4.517], [3.57, 7.437, 4.235], [0.854, 9.923, 6.382], [3.158, 10.041, 5.026], [6.86, 9.795, 10.522], [1.963, 4.61, 6.514], [4.05, 6.224, 0.338], [7.776, 2.944, 7.843], [6.628, 7.6, 6.545], [10.074, 0.272, 8.8], [8.971, 2.143, 3.027], [0.156, 5.236, 9.285], [7.135, 5.363, 8.069], [0.146, 1.179, 4.728], [8.218, 1.181, 10.719], [5.715, 6.065, 3.975], [1.045, 3.199, 3.368], [3.743, 9.164, 10.151], [7.337, 3.754, 10.478], [7.099, 3.249, 5.013], [9.681, 3.251, 5.877], [4.871, 2.408, 7.028], [9.543, 4.472, 0.478], [8.056, 7.798, 2.214], [7.398, 9.608, 8.206], [5.121, 9.734, 7.129], [0.752, 7.509, 0.023], [4.549, 4.191, 1.948], [2.428, 3.677, 8.976], [6.205, 0.634, 5.454], [9.0, 8.484, 5.819], [9.443, 6.276, 7.602], [10.637, 10.193, 2.853], [4.458, 0.175, 1.244], [9.688, 9.443, 0.618], [4.898, 5.285, 6.317]], "Ta": [[8.618, 2.824, 1.06], [2.724, 7.565, 0.035], [2.802, 0.07, 0.586], [5.431, 9.453, 8.948], [6.618, 8.922, 2.75], [8.7, 4.173, 4.453], [8.766, 10.055, 9.921], [1.259, 0.056, 8.01], [5.108, 7.049, 5.458], [8.336, 6.077, 1.306]], "Zr": [[1.044, 3.135, 5.539], [3.314, 2.929, 3.007], [7.65, 7.347, 8.296], [6.95, 1.393, 3.71], [9.398, 1.832, 7.429], [7.156, 9.692, 6.065], [0.817, 3.557, 10.189], [10.041, 6.798, 5.656], [3.264, 5.393, 7.712], [10.071, 10.085, 4.878], [0.303, 7.231, 8.757], [4.159, 0.846, 5.644], [6.125, 1.011, 0.422], [5.395, 4.486, 0.092], [4.287, 6.216, 2.558], [8.808, 4.6, 9.077], [3.88, 2.234, 8.813]]}}, "run_times": ["melt and quench on the learned potential PET-MAD-S 1.6 (with VASP's single points, to correct its pressure), 6 runs (101 atoms): 5,981 to 6,814 s each on 4 vCPUs (AMD EPYC, Intel Xeon).", "r²SCAN+rVV10 relaxation in VASP, 6 runs (101 atoms): 353 to 847 s each on 16 vCPUs (AMD EPYC, Intel Xeon).", "r²SCAN response to a field in VASP, 4 runs (101 atoms): 1,663 to 3,061 s each on 16 vCPUs (AMD EPYC, Intel Xeon).", "r²SCAN+rVV10 force constants in VASP, 4 runs (101 atoms): 606 to 889 s each on 16 vCPUs (AMD EPYC, Intel Xeon).", "r²SCAN+rVV10 elastic constants in VASP, 6 runs (101 atoms): 1,001 to 1,535 s each on 16 vCPUs (AMD EPYC).", "HSE06 levels in VASP, 4 runs (101 atoms): 192 to 318 s each on 16 vCPUs (AMD EPYC, Intel Xeon).", "r²SCAN optical spectrum in VASP, 4 runs (101 atoms): 606 to 1,236 s each on 16 vCPUs (AMD EPYC, Intel Xeon)."]}